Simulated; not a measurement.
{"formula": "H2SeO4", "space_group": "P2_12_12_1", "property": "Bader charges", "method": {"name": "r²SCAN+rVV10, with Bader's analysis of the density", "program": "our DFT code", "known_error": "In our tests on over 100 crystals, our DFT code's and VASP's mean charges of an element differed by 0.01 e in the median, and by about 0.3 e at most, in perchlorates, where our DFT code's match a calculation with all the electrons."}, "notes": ["A Bader charge is not an oxidation state: in a salt it's usually smaller, and in an alloy it also counts how the atoms share the space.", "Our own script averages the atoms' charges, and gives any maximum of the density on a bond between two like atoms of a non-metal or metalloid to those atoms.", "The remaining notes are on the crystal's structure and ground state.", "In a crystal of molecules, the gap in r²SCAN+rVV10 was typically 35 to 45% narrower than by G₀W₀ in our tests."], "structure": {"cell": {"a": 4.568, "b": 8.078, "c": 8.208}, "sites": [["H", "4a", 0.1996, 0.2264, 0.2033], ["H", "4a", 0.2458, 0.5432, 0.0004], ["Se", "4a", 0.1896, 0.9597, 0.1193], ["O", "4a", 0.0344, 0.8748, 0.2746], ["O", "4a", 0.0476, 0.1428, 0.5349], ["O", "4a", 0.0664, 0.5209, 0.5191], ["O", "4a", 0.15, 0.8576, 0.6692]], "relaxed_in": "r²SCAN+rVV10", "starting_structure": "a measured one from the Crystallography Open Database"}, "values": {"mean_charges_e": {"H": 0.67, "Se": 2.97, "O": -1.08}, "mean_basin_volumes_Å3": {"H": 1.3, "Se": 8.2, "O": 16.2}}, "ground_state": {"method": "r²SCAN+rVV10", "program": "our DFT code", "energy_above_hull_meV_per_atom": 19, "magnetic_order": "none"}, "notes_on_the_results": {"notes": ["The remaining notes are on the crystal's structure and ground state.", "Its volume ends 6% smaller than in the measured structure from which it began. The calculation leaves out thermal and zero-point expansion."]}, "run_times": {"this_property": ["Our DFT code, r²SCAN+rVV10 single point with Bader charges (28 atoms, 128 k-points): 17 s on 16 vCPUs (AMD EPYC)."]}}